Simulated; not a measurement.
{"step": "Al(C2H5)2(dmap)* → Al(C2H5)2* + dmap*", "abbreviations": {"dmap": "1-dimethylamino-2-propoxide, C5H12NO"}, "face": "NiAl(100)", "about": "Part of a network of reactions for the thermal atomic layer deposition of NiAl on itself. The slab was cut from the crystal at rev-vdW-DF2's lattice (a = 2.881 Å), and is 8.6 Å thick, with its lowest 57% of atoms held and Al outermost. In rev-vdW-DF2 its surface energy is 26% above that of the lowest face that was tried, (110), at chemical potentials midway between those of the film's equilibria with its two neighbouring solids. In rev-vdW-DF2's tests of this slab with Cl, CO and an adatom, a finer k-mesh than the energies' moved an energy of adsorption by up to 0.02 eV (1.4%), a wider cell (where the site was the same) by 0.007 eV (0.4%), and more held layers by 0.03 eV (1.9%), where the percentages are of those energies' mean size.", "method": "Plane-wave PAW DFT in our DFT code. rev-vdW-DF2 made the structures and vibrations, from starts that learned potentials proposed, and r²SCAN+rVV10, optB88-vdW and RPBE are single points on those structures. optB88-vdW is close kin to rev-vdW-DF2, so their agreement shows little, and RPBE has no dispersion, so it binds large fragments too weakly. A star marks what is adsorbed. Each fragment is alone in its cell on a clean face, where a film that grows is crowded and rough. Energies are electronic, with no zero-point energy unless they say so. The slab is Al72Ni54, with its lowest 72 atoms held, in a cell of 1.49 nm² by 27.5 Å, with a dipole correction. Its k-mesh is 2×2 shifted for structures and 3×3 shifted for energies, which are extrapolated from a Gaussian smearing of 0.2 eV. Each energy had a search for lower electronic states. rev-vdW-DF2's also tested for a magnet, and the other methods have spin only where it found one. Wavenumbers are with the slab held still, so by the reduced mass the stretch of a bond to one of its atoms is too low, by up to about half where that atom is much the lighter. Reactants and products are each at their lowest found, and apart, from runs that aren't among those timed here. Free molecules and solids were relaxed in rev-vdW-DF2 too, in cells and meshes of their own, and each method has one cutoff for them and the slab. Atoms count as bonded within 1.22 times the sum of their covalent radii plus 0.1 Å, and hollows of different stacking aren't told apart.", "search": "The learned potential PET-MAD began 32 scans, and refined the lowest, which it also tried at 24 other places. Another learned potential climbed from 32 copies of the lowest tops. DFT tried 3 of the lowest paths, and a lower one may exist. Moves between sites and conformers are taken to be faster than the step. One calculator jumped between all these structures, which is the likely cause of any warning on its trajectory's energy.", "known_errors": ["Against 15 barriers of small molecules on Ru, Rh, Ir and NiAl, derived from measurements (three are those of functionals that match molecular beams, one of them RPBE), the mean absolute error was 0.41 eV (46% of the mean size) in rev-vdW-DF2, 0.50 (55%) in r²SCAN+rVV10, 0.35 (39%) in optB88-vdW and 0.16 (18%) in RPBE. On average rev-vdW-DF2 put the 7 from the gas 0.56 eV (77%) too low, the 5 splittings on the surface 0.29 eV (31%) too low and the 3 recombinations 0.28 eV (22%) too high. In rev-vdW-DF2, 29 differences between them of over 0.2 eV (0.87 on average) were 58% off, and 86% had the right sign. So rev-vdW-DF2 missed our pass mark (0.2 eV and 25%, with differences under 50% off and 85% right in sign). RPBE met it. Trends between faces are barely tested. No measured case had a halogen, a precursor or a large ligand, or was on Mo or a silicide.", "In all 26 whole reactions that were checked against tabulated enthalpies (of metal halides, carbonyls and RuO₄), all four methods put the way from the gaseous precursor to the film too far uphill, by a mean 1.6 to 1.9 eV a molecule (47% to 57% of the mean size). Their spread doesn't show this error, and how it's shared among the steps is unknown.", "A random 162 steps were searched again on PET-MAD alone, about three times as hard and from another seed. In rev-vdW-DF2 its top was over 0.1 eV lower (about 14% of a typical barrier) in 24, and that much higher in 11. Only 10 of the lower ones were converged saddles that lead to the products, and those were at most 0.5 eV lower.", "As a test of the program alone, VASP made r²SCAN+rVV10 single points on the same structures for 1099 steps of smaller fragments without spin. Its barriers differed from our DFT code's by a mean 0.004 eV (0.6% of their mean size), and by at most 0.03."], "outcome": "The top is a saddle that was converged on DFT's forces, with a negative curvature along its mode. DFT relaxations from its two sides gave the structures before and after it. Those could stop at 0.05 eV/Å, so either may be a shelf and no true minimum.", "top_above_the_reactants_eV": {"rev-vdW-DF2": 0.39, "r²SCAN+rVV10": 0.46, "optB88-vdW": 0.4, "RPBE": 0.26, "range": "0.20 eV, 53% of their mean size (0.07 eV without RPBE)"}, "top_above_the_free_molecule_eV": {"rev-vdW-DF2": -1.92, "r²SCAN+rVV10": -2.06, "optB88-vdW": -2.02, "RPBE": -0.16, "range": "1.90 eV, 123% of their mean size (0.14 eV without RPBE)", "signs": "agree"}, "reaction_energy_eV": {"rev-vdW-DF2": -0.24, "r²SCAN+rVV10": -0.23, "optB88-vdW": -0.17, "RPBE": -0.55, "range": "0.38 eV, 128% of their mean size (0.07 eV without RPBE)", "signs": "agree"}, "rates": {"about": "By transition-state theory, at kT/h over the highest in free energy of the top and the two sides, with no tunnelling, diffusion or count of equivalent paths. Where two fragments meet, a constant is per site, and is to be multiplied by both coverages. The adsorbate's atoms vibrate harmonically on a rigid slab, with imaginary modes and those under 50 cm⁻¹ raised to that, which understates the entropy of what is loosely bound.", "°C": [200, 300, 400], "forward": {"rev-vdW-DF2_zero_point_change_to_the_top_eV": -0.03, "rev-vdW-DF2_prefactor_over_the_top_at_300_°C_per_s": "1.3e+13", "log10_rate_constant_per_s": {"rev-vdW-DF2": [9.3, 10.0, 10.5], "r²SCAN+rVV10": [8.5, 9.4, 10.0], "optB88-vdW": [9.2, 9.9, 10.4], "RPBE": [10.6, 11.1, 11.4], "range": [2.1, 1.7, 1.4], "range_without_RPBE": [0.8, 0.6, 0.5]}}, "backward": {"rev-vdW-DF2_zero_point_change_to_the_top_eV": 0.01, "rev-vdW-DF2_prefactor_over_the_top_at_300_°C_per_s": "9.6e+11", "log10_rate_constant_per_s": {"rev-vdW-DF2": [5.2, 6.4, 7.2], "r²SCAN+rVV10": [4.6, 5.9, 6.8], "optB88-vdW": [5.9, 7.0, 7.7], "RPBE": [3.3, 4.8, 5.9], "range": [2.6, 2.2, 1.8], "range_without_RPBE": [1.3, 1.1, 0.9]}}, "from_the_gas": {"about": "Of an ideal gas that is trapped at every collision, and then either leaves or takes this step, on 15 sites a nm².", "collisions_per_site_and_s_at_10_Pa": [5900.0, 5400.0, 4900.0], "log10_chance_per_collision": {"rev-vdW-DF2": [0.0, 0.0, 0.0], "r²SCAN+rVV10": [0.0, 0.0, 0.0], "optB88-vdW": [0.0, 0.0, 0.0], "RPBE": [-5.0, -5.2, -5.2], "range": [5.0, 5.2, 5.2], "range_without_RPBE": [0.0, 0.0, 0.0]}}}, "in_rev-vdW-DF2": {"apart": {"Al(C2H5)2(dmap)*": "Al to 3 Al; C to 1 Al; O to 1 Al; N to 1 Al", "Al(C2H5)2*": "Al to 4 Al; C to 1 Al", "dmap*": "O to 2 Al; N to 1 Al"}, "along_the_path": {"before": {"eV_against_the_top_on_the_structures_mesh": -0.39, "parting_Al1–O22_Å": 1.92, "bonded": "Al to 3 Al; C to 1 Al; O to 1 Al; N to 1 Al"}, "top": {"eV_against_the_top_on_the_structures_mesh": 0.0, "parting_Al1–O22_Å": 2.75, "bonded": "Al to 2 Al; C to 1 Al; O to 1 Al; N to 1 Al"}, "after": {"eV_against_the_top_on_the_structures_mesh": -0.52, "parting_Al1–O22_Å": 4.32, "bonded": "Al to 4 Al; C to 1 Al; O to 1 Al; N to 1 Al"}}, "at_the_top": {"bonds_to_the_slab_Å": {"Al1–Al(s)": [2.47, 2.83], "C2–Al(s)": [2.28], "O22–Al(s)": [1.8], "N26–Al(s)": [2.2]}, "own_bonds_Å": {"Al1–C2": 2.15, "C2–C5": 1.54, "Al1–C9": 1.99, "C9–C12": 1.54, "C16–C20": 1.53, "C20–O22": 1.42, "C20–C23": 1.53, "C23–N26": 1.51, "N26–C27": 1.49, "N26–C31": 1.49}, "bader_charge_e": -1.65, "bader_charges_e": {"Al1": 0.99, "C2": -0.87, "C5": 0.02, "C9": -0.65, "C12": 0.03, "C16": 0.01, "C20": 0.55, "O22": -1.37, "C23": 0.25, "N26": -1.1, "C27": 0.27, "C31": 0.27}, "work_function_eV": {"clean": 4.24, "with_it": 3.31}, "largest_move_of_a_slab_atom_Å": 0.19, "wavenumbers_cm-1": "112i 49 60 70 76 82 84 103 119 126 144 163 165 185 202 219 223 226 233 254 272 280 300 315 340 349 376 393 443 476 480 492 535 570 596 800 857 876 889 889 921 928 941 963 975 979 992 1059 1072 1079 1124 1158 1160 1162 1170 1191 1206 1208 1275 1303 1347 1353 1358 1359 1362 1365 1378 1392 1401 1411 1421 1424 1428 1431 1434 1439 1440 1441 1448 1450 2822 2828 2882 2893 2902 2904 2909 2915 2915 2924 2936 2949 2969 2969 2970 2980 2989 2991 2992 3012 3013 3028", "structure_Å": "Al1 0.00 0.00 2.17; C2 -1.76 1.22 2.34; H3 -2.02 0.36 3.01; H4 -2.75 1.35 1.87; C5 -1.45 2.48 3.17; H6 -2.21 2.64 3.95; H7 -0.46 2.45 3.65; H8 -1.46 3.36 2.51; C9 0.69 -0.19 4.03; H10 0.26 -1.11 4.46; H11 0.31 0.63 4.67; C12 2.22 -0.26 4.10; H13 2.68 0.68 3.75; H14 2.59 -0.44 5.12; H15 2.63 -1.05 3.45; C16 -2.92 -3.20 3.55; H17 -3.02 -3.73 4.51; H18 -3.57 -3.70 2.81; H19 -3.29 -2.17 3.67; C20 -1.47 -3.19 3.07; H21 -0.87 -2.70 3.86; O22 -1.32 -2.40 1.91; C23 -0.98 -4.63 2.93; H24 -1.67 -5.21 2.29; H25 -1.00 -5.07 3.94; N26 0.41 -4.83 2.38; C27 0.85 -6.17 2.87; H28 0.87 -6.17 3.97; H29 1.86 -6.38 2.49; H30 0.17 -6.95 2.50; C31 1.35 -3.82 2.94; H32 1.09 -2.83 2.56; H33 1.30 -3.83 4.04; H34 2.37 -4.08 2.62; Al(s) -1.50 1.19 0.08; Al(s) 0.57 -0.78 -0.10; Al(s) -1.57 -2.72 0.15; Al(s) 0.48 -4.85 0.18"}}, "notes": ["Whatever has over nine atoms other than H is in a wider cell than the rest. Each energy is taken against its own cell's clean slab.", "No barrier was sought between the gas and its adsorbed state."], "run_times": ["a search for a fragment's poses with the learned potential PET-MAD (160 atoms): 1,970 s on 16 vCPUs (AMD EPYC).", "a search for a step's saddles with the learned potential PET-MAD (160 atoms): 3,284 s on 16 vCPUs (Intel Xeon).", "rev-vdW-DF2 search for a saddle and its ends in our DFT code, with the learned potential PET-MAD choosing the steps (160 atoms): 2,213 s on 16 vCPUs (AMD EPYC).", "rev-vdW-DF2 relaxation of a slab in our DFT code (126 atoms): 69 s on 16 vCPUs (Intel Xeon).", "rev-vdW-DF2 single point on a slab in our DFT code, with a search for lower electronic states, 3 runs (126 to 160 atoms): 41 to 721 s each on 16 vCPUs (AMD EPYC).", "r²SCAN+rVV10 single point on a slab in our DFT code, with a search for lower electronic states, 2 runs (126 to 160 atoms): 311 to 602 s each on 16 vCPUs (Intel Xeon).", "optB88-vdW single point on a slab in our DFT code, with a search for lower electronic states, 2 runs (126 to 160 atoms): 132 to 259 s each on 16 vCPUs (Intel Xeon).", "RPBE single point on a slab in our DFT code, with a search for lower electronic states, 2 runs (126 to 160 atoms): 196 to 218 s each on 16 vCPUs (Intel Xeon).", "searches for saddles and their ends with a learned potential, and not DFT (160 atoms): 28 s on one shared H100.", "rev-vdW-DF2 force constants of an adsorbate by finite differences in our DFT code, 6 runs (160 atoms): 892 to 3,547 s each on 16 vCPUs (AMD EPYC, Intel Xeon)."]}